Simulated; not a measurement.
{"material": "amorphous Ge₃₆Se₄₅Te₁₉", "family": "infrared chalcogenide glasses", "design": {"base": "Se", "second": "Ge", "second_percent": 36, "third": "Te", "third_percent": 19, "fourth": null, "fourth_percent": 0}, "nominal_atomic_percent": {"Ge": 36.0, "Se": 45.0, "Te": 19.0}, "method": "A learned potential (a NEP) cooled 6 melts of about 100 atoms (starting temperature 1200 K) at 0.7 K/ps, under 0.3 GPa, and another, PET-MAD, annealed them. r²SCAN+rVV10 then relaxed each glass's atoms and volume at 0 K. The melts were cooled under a load, which was chosen to bring six trial glasses near their measured densities. So fast a quench leaves more disorder than a real glass has, and the composition may really crystallise or unmix. VASP then calculated the cells in r²SCAN+rVV10 at one k-point, without spin. A cell counts as relaxed if no force is over 0.15 eV/Å. A learned potential proposes how the ions follow a strain or a field, and directions in which it slides are pinned. That can leave one cell's modulus a fifth too high. The moduli are Voigt's averages, an upper bound. Neighbours are counted within 0.4 Å of the sum of their covalent radii but not across four-membered rings, and their means are over the atoms. The mean bond length averages each kind of bond's median. The formation energy is from the elements' crystals and molecules, whose runs had their own cutoff and k-meshes, with no correction. The electrons' responses are plain r²SCAN's. The spectrum is of independent electrons on a finer mesh, with the empty bands raised by HSE06's shift. Tauc's line is fitted where α is 100,000 to 400,000 per cm. The index is at 1550 nm, from that spectrum alone. The index leaves out the defects' absorption, below the Tauc gap or under 0.25 eV in r²SCAN. A nearly gapless cell's index can be a fifth from the others'.", "check_against_measurements": {"summary": "Against measurements on chalcogenide films and glasses, this method's mean error, and its root-mean-square error in a change, were: density 3% low and 4% (32 cases, and 1 with no value); Young's modulus 14% low and 20% (32 cases); index 7% high and 11% (18 cases); dielectric constant κ 4% high and 24% (8 cases, and 2 with no value); Tauc gap 22% low and 29% (27 cases). Over amorphous materials of all sorts, they were 1% high and 2% for 50 bond lengths, and 1% high and 13% for 53 coordination numbers. Between like materials the Tauc gap did no better than predicting no change. There were too few cases to judge dielectric constant κ. No formation energy or thermal conductivity was compared.", "properties": {"density": {"bar": "met", "least_change_taken_as_resolved": "10%"}, "Young's modulus": {"bar": "missed, with an error in a change of 20%, against a bar of 13% and 44% for predicting no change", "least_change_taken_as_resolved": "22%"}, "refractive index": {"bar": "missed, with an error in a change of 11%, against a bar of 3.5% and 22% for predicting no change", "least_change_taken_as_resolved": "13%"}, "mean bond length": {"bar": "missed, with an error in a change of 2.7% among films, against a bar of 2% and 22% for predicting no change", "least_change_taken_as_resolved": "4%"}, "mean coordination number": {"bar": "missed, with an error in a change of 13% (15% among films), against a bar of 10% and 69% for predicting no change", "least_change_taken_as_resolved": "17%"}}, "failed": {"Tauc gap, between like materials": "an error in a change of 29%, against a bar of 9% and 24% for predicting no change"}}, "remarks": ["Tauc's line is fitted to the cells' mean r²SCAN spectrum of independent electrons, raised by that much, where α is 100,000 to 400,000 cm⁻¹."], "density_g_per_cm3": {"mean": 4.699, "standard_error": 0.031, "cells": 6}, "youngs_modulus_gpa": {"mean": 20.768, "standard_error": 1.267, "cells": 6}, "refractive_index": {"mean": 3.088, "standard_error": 0.056, "cells": 4}, "static_dielectric_constant": {"mean": 13.605, "standard_error": 0.525, "cells": 4}, "tauc_gap_ev": {"mean": 0.975, "standard_error": 0.069, "cells": 4}, "mean_coordination": {"mean": 2.73, "standard_error": 0.013, "cells": 6}, "mean_bond_length_angstrom": {"mean": 2.471, "standard_error": 0.003, "cells": 6}, "formation_energy_ev_per_atom": {"mean": -0.121, "standard_error": 0.001, "cells": 6}, "reuss_lower_bound_on_youngs_modulus_gpa": 18.383, "neighbours": {"Ge": {"Ge": {"number": 0.278, "median_distance_angstrom": 2.531}, "Se": {"number": 2.569, "median_distance_angstrom": 2.396}, "Te": {"number": 0.921, "median_distance_angstrom": 2.632}}, "Se": {"Ge": {"number": 2.056, "median_distance_angstrom": 2.396}, "Te": {"number": 0.041, "median_distance_angstrom": 2.601}}, "Te": {"Ge": {"number": 1.746, "median_distance_angstrom": 2.632}, "Se": {"number": 0.096, "median_distance_angstrom": 2.601}, "Te": {"number": 0.404, "median_distance_angstrom": 2.779}}}, "spectrum": {"note": "Near and below the gap it includes the defect states that so fast a quench leaves.", "photon_energy_ev": [0.5, 1.0, 1.5, 2.0, 2.5, 3.0, 3.5, 4.0], "epsilon_2": [0.0, 0.225, 1.714, 4.905, 7.024, 7.598, 8.021, 8.363]}, "notes_on_the_results": {"remarks": ["HSE06's highest filled and lowest empty levels at Γ, which may be a defect's, lie 1.02, 1.23, 0.94, 1.02 eV apart in the cells. It puts the six levels on each side of the gap 0.43 eV further apart, on average, than r²SCAN does.", "The cells' own indices are 3.036, 3.071, 3.244, 2.996, and those cells' mean density is 4.684 g/cm³."]}, "run_times": ["melt and quench on a learned NEP in LAMMPS, and an anneal on PET-MAD-S 1.6, 6 runs (100 atoms): 808 to 845 s each on 4 vCPUs (AMD EPYC).", "r²SCAN+rVV10 relaxation in VASP, 6 runs (100 atoms): 545 to 1,791 s each on 16 vCPUs (AMD EPYC, Intel Xeon).", "r²SCAN response to a field in VASP, 4 runs (100 atoms): 1,660 to 3,151 s each on 16 vCPUs (AMD EPYC).", "r²SCAN+rVV10 force constants in VASP, 4 runs (100 atoms): 403 to 1,086 s each on 16 vCPUs (AMD EPYC, Intel Xeon).", "r²SCAN+rVV10 elastic constants in VASP, 6 runs (100 atoms): 953 to 1,818 s each on 16 vCPUs (AMD EPYC, Intel Xeon).", "HSE06 levels in VASP, 4 runs (100 atoms): 181 to 243 s each on 16 vCPUs (AMD EPYC, Intel Xeon).", "r²SCAN optical spectrum in VASP, 4 runs (100 atoms): 571 to 689 s each on 16 vCPUs (AMD EPYC)."]}